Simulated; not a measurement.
{"formula": "ZnSiO3", "space_group": "C2/c", "property": "vacancy", "of": {"defect": "Zn vacancy", "site": ["Zn", "4e", 0, 0.766, 0.25], "charge": 0}, "method": {"name": "r²SCAN supercell, relaxed in a fixed cell", "program": "dft", "known_error": "In 25 pure metals the vacancy's energy was 0.3 eV from the measured one on average and up to 1.1 eV off, and five vacancies other than O's in compounds with a gap were 0.2 to 1.1 eV too low; no alloy or metallic compound was checked, and of magnetic compounds only two oxides, whose O vacancies were 0.3 and 0.9 eV too high."}, "notes": ["It is in a supercell of 120 atoms that repeats every 10.6 Å.", "In the compound the chemical potential of Zn is at most its element's, and wherever it is lower, the vacancy costs less by as much.", "Only the neutral defect was calculated, though in a crystal with a gap a charged one may cost less.", "An element's sites are numbered in the order in which the structure lists them.", "The remaining notes are on the crystal's structure and ground state.", "The measured crystal that matches it was made under high pressure, and may be only metastable at normal pressure.", "The gap in r²SCAN is typically 20 to 30% too narrow, by our tests."], "caution": "Some of these results are doubtful; see the notes after them.", "structure": {"cell": {"a": 9.8, "b": 9.204, "c": 5.294, "beta": 111.72}, "sites": [["Zn", "4e", 0, 0.109, 0.25], ["Zn", "4e", 0, 0.766, 0.25], ["Si", "8f", 0.1976, 0.4154, 0.2334], ["O", "8f", 0.1207, 0.2606, 0.1253], ["O", "8f", 0.1231, 0.0865, 0.644], ["O", "8f", 0.1448, 0.4735, 0.4737]], "relaxed_in": "r²SCAN", "starting_structure": "a measured one from the Crystallography Open Database"}, "values": {"formation_energy_with_its_atom_put_in_its_element_eV": 6.68, "the_same_with_no_atom_moved_eV": 7.28, "element_as": "hcp Zn (space group P6_3/mmc)", "change_of_net_moment_muB": 2.0}, "ground_state": {"method": "r²SCAN", "program": "dft", "energy_above_hull_meV_per_atom": 28, "magnetic_order": "none"}, "notes_on_the_results": {"notes": ["Of the sites that DFT relaxed, the cheapest is Zn2.", "Relaxing moves the nearest atoms: 4 O by 0.04 to 0.32 Å outwards.", "The crystal's gap in r²SCAN is 4.21 eV, and the vacancy leaves 2.0 empty states about 0.1 eV above the valence band.", "Many real oxides, nitrides and halides trap a hole on one or two anions beside a cation's vacancy, and a functional without exact exchange tends to spread it. So such a vacancy's empty levels may lie much deeper in the gap, and nothing here shows that it is a shallow acceptor.", "A learned potential (PET-OMat) gave DFT its first guesses, and found no other low minimum by pushing the atoms around this vacancy. From the undistorted crystal, DFT reached the same energy. Eight further starting structures for DFT had a new bond between two of the vacancy's anions. Those gave no clearly lower form. Also relaxed: Zn1 from its first guess, 0.38 eV higher (its largest move is O's 0.34 Å); Zn2 from a starting structure with bonded anions, 0.53 eV higher (its largest move is O's 1.36 Å and its shortest new contact is O–O at 1.49 Å); Zn1 from a starting structure with bonded anions, 1.46 eV higher (its largest move is O's 0.86 Å and its shortest new contact is O–O at 1.49 Å)."]}, "run_times": {"this_property": ["The learned potential PET-OMat, relaxations of a supercell with a vacancy (119 atoms, 2 defect positions): 2.4 min on 16 vCPUs (Intel Xeon).", "r²SCAN relaxation in a fixed cell, 23 runs (6 k-points): from 39 s (120 atoms, 5 steps) to 7.0 min (119 atoms, spin-polarised, 14 steps) on 16 vCPUs (AMD EPYC), summing to 54 min.", "r²SCAN single point, 47 runs (119 atoms, spin-polarised): from 54 s to 4.7 min (both of those: 6 k-points) on 16 vCPUs, summing to 72 min.", "r²SCAN single point, 2 runs (20 atoms): 13 s (36 k-points) and 22 s (72 k-points) on 4 vCPUs (AMD EPYC).", "Together these used 34 vCPU-hours.", "Its runs, timed or not, include those on the perfect crystal, but not any shared ones behind its element's energy."]}}